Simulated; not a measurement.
{"formula": "Na3IO4", "space_group": "Pmn2_1", "property": "Bader charges", "method": {"name": "r²SCAN, with Bader's analysis of the density", "program": "our DFT code", "known_error": "In our tests on over 100 crystals, our DFT code's and VASP's mean charges of an element differed by 0.01 e in the median, and by about 0.3 e at most, in perchlorates, where our DFT code's match a calculation with all the electrons."}, "notes": ["Sites are numbered by element in the order of the structure's list, and are given only where an element's atoms differ by 0.05 e or more.", "A Bader charge is not an oxidation state: in a salt it's usually smaller, and in an alloy it also counts how the atoms share the space.", "Our own script averages the atoms' charges, and gives any maximum of the density on a bond between two like atoms of a non-metal or metalloid to those atoms.", "The values leave out spin–orbit coupling.", "The remaining notes are on the crystal's structure and ground state.", "The gap in r²SCAN is typically 20 to 30% too narrow, by our tests."], "values": {"mean_charges_e": {"Na": 0.87, "I": 2.55, "O": -1.29}, "charges_of_unlike_sites_e": {"O1": -1.25, "O2": -1.25, "O3": -1.33}, "mean_basin_volumes_Å3": {"Na": 8.3, "I": 16.5, "O": 16.7}}, "structure": {"cell": {"a": 9.038, "b": 4.885, "c": 4.894}, "sites": [["Na", "2a", 0, 0.24, 0], ["Na", "4b", 0.2499, 0.2508, 0.4964], ["I", "2a", 0, 0.7584, 0.4851], ["O", "2a", 0, 0.1376, 0.5106], ["O", "2a", 0, 0.7265, 0.107], ["O", "4b", 0.2176, 0.7538, 0.4896]], "relaxed_in": "r²SCAN", "starting_structure": "a calculated one from the Alexandria database"}, "ground_state": {"method": "r²SCAN", "program": "our DFT code", "energy_above_hull_meV_per_atom": 54, "magnetic_order": "none"}, "run_times": {"this_property": ["Our DFT code, r²SCAN single point with Bader charges (16 atoms, 180 k-points): 44 s on 4 vCPUs (Intel Xeon)."]}}